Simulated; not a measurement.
{"formula": "MoTeO6", "space_group": "R-3", "property": "point defect", "of": {"defect": "F on O's site"}, "method": {"name": "r²SCAN supercell at one k-point, searched from several starting structures in PBEsol, corrected for its size, and set against HSE06's band edges", "program": "VASP 6.6.1, with our DFT code for the band edges and the permittivity, and pydefect 0.10.1 for the correction"}, "notes": ["Charges from +1 to −1 were calculated, in a supercell of 64 atoms whose images lie 10.1 Å apart. There, at one mean-value k-point, away from Γ, VASP relaxed eleven defect structures with PBEsol, and then, with r²SCAN, the best at each charge that the defect held. A relaxation stops, often at its first step in the second functional, once it is predicted to gain under 4 meV more in the first or 8 meV in the second, and that gain is counted. One that runs out of steps may have up to 50 meV left. The size correction (after Kumagai and Oba) uses a static permittivity of 50 to 61 by axis.", "Only the nearest neighbours are listed, so longer bonds may be left out. In such a compound of Mo, HSE06's gap may be too wide as well as too narrow, and the levels' depths err with it. The edges' error also passes into the formation energies of charged states, and of those with a shallow or localised carrier.", "The remaining notes are on the crystal's structure and ground state.", "The gap in r²SCAN is typically 20 to 30% too narrow, by our tests."], "caution": "Some of these results are doubtful; see the notes after them.", "values": {"host_band_gap_eV": 2.87, "stable_charges": [1, -1], "transition_levels": [{"charges": "+1/-1", "above_valence_band_eV": 2.71, "below_conduction_band_eV": 0.17}], "formation_energy_with_fermi_level_at_valence_band_top_eV": {"+1": -2.15, "-1": 3.26}, "formation_energy_with_fermi_level_in_mid_gap_eV": -0.72, "growth_for_these_energies": {"chemical_potentials_from_elements_at_0_K_eV": {"F": -2.23, "O": -0.45}, "in_equilibrium_with": ["the phases into which the crystal would decompose, in its place", "solid TeO₃ from the Materials Project", "solid Te₂O₅ from the Materials Project", "solid Te₂O₃F₂ from the Materials Project"]}}, "structure": {"cell": {"a": 5.05, "c": 13.12}, "sites": [["Mo", "3a", 0, 0, 0], ["Te", "3b", 0, 0, 0.5], ["O", "18f", -0.0002, 0.3927, 0.2506]], "relaxed_in": "r²SCAN", "starting_structure": "a calculated one from the Alexandria database"}, "ground_state": {"method": "r²SCAN", "program": "our DFT code", "energy_above_hull_meV_per_atom": 56, "magnetic_order": "none"}, "notes_on_the_results": {"notes": ["Aligned by the mean electrostatic potential, HSE06's valence-band top lies 0.76 eV below r²SCAN's, and its conduction-band bottom 0.16 eV above r²SCAN's, whose gap is 1.95 eV with the supercell's settings. These values leave out spin–orbit coupling, which hardly changes the ground state's gap. Unless it is said below, a deep level stays put while those edges move, so its depth changes by that edge's shift.", "The level (+1/−1) takes more than one electron at once (negative U), and there the charge 0 lies 0.16 eV higher by a hydrogen-like estimate.", "At a charge of +1, it has 1 Te at 1.96 Å and 1 Mo at 2.17 Å, where O had 1 Mo at 1.90 Å and 1 Te at 1.91 Å. At a charge of −1, it has 1 Mo at 2.01 Å and 1 Te at 2.21 Å, where O had 1 Mo at 1.90 Å and 1 Te at 1.91 Å, and lies 0.3 Å off the site.", "By these energies the crystal can't form from O₂ at 1000 K and 1 bar (−1.10 eV for O), so, of the growths that its competing phases allow, the one that needs the least of that gas is taken, whether or not it is the best. These energies put the crystal 56 meV per atom above its competing phases of other formulas, so it is taken as level with them, which narrows the chemical potentials' range or fixes them.", "With the Fermi level less than 2.15 eV above the valence-band top its energy is below zero, so it would form until it had pushed the Fermi level back. No growth is in equilibrium with so unstable a crystal. Its own atoms' chemical potentials are on average 0.06 eV higher than those that are used, and one element's may be many times that, which would shift the formation energies, but not the levels."], "on_the_method": {"known_error": "Twenty donors' levels were 0.15 eV from measured ones on average, but the seven deeper than 0.1 eV were 0.4 off and the worst 1.4; formation energies were 0.5 eV off for Schottky and Frenkel pairs, nearly all in halides, and a like calculation of neutral oxygen vacancies was 0.8 eV off."}}, "run_times": {"this_property": ["Our DFT code, r²SCAN single point (8 atoms, 98 k-points): 6 s on 4 vCPUs (Intel Xeon).", "Our DFT code, HSE06 single point with band energies (8 atoms, 98 k-points, bands at 3 k-points): 28 s on 16 vCPUs (Intel Xeon).", "Our DFT code, r²SCAN single point with band energies (8 atoms, 6×6×6 k-mesh, bands at 4 k-points): 7 s on 4 vCPUs (Intel Xeon).", "Our DFT code, r²SCAN DFPT Γ-point phonons, permittivity and Born charges with their ground state (8 atoms, 162 k-points, further k-points of its own for the field's response): 69 s on 16 vCPUs (Intel Xeon).", "pydefect, finite-size charge corrections, 11 runs: 2 to 3 s each on 4 vCPUs, summing to 24 s.", "Its runs, timed or not, include those on the perfect crystal, and any on an element, but not those behind its hull of competing phases."]}}